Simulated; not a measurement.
{"formula": "SrMgN", "space_group": "Cmcm", "property": "plasma frequency and Fermi velocity", "method": {"name": "r²SCAN+rVV10", "program": "The DFT code and BoltzTraP2 26.3.1", "known_error": "In our tests on 28 metals, its plasma frequencies missed the measured ones by 13% in the median and were mostly too high, most of all in the magnets Fe and FeSn, at 1.7 and 2.6 times the measured."}, "notes": ["BoltzTraP2 interpolated the bands from 704 irreducible k-points. The sums over the Fermi surface are at 300 K, without spin–orbit coupling. The plasma frequency is Drude's, unscreened. All electrons are taken to have one mean free path λ, which isn't calculated. Correlations that make electrons heavier are left out."], "values": {"plasma_frequency_eV": 3.06, "rms_fermi_velocity_1e5_m_per_s": 5.27, "resistivity_times_mean_free_path_1e-16_ohm_m2": 28.4, "lowest_plasma_frequency_eV": 0.82, "highest_plasma_frequency_eV": 3.98, "resistivity_times_mean_free_path_along_best_axis_1e-16_ohm_m2": 17.4, "resistivity_times_mean_free_path_along_worst_axis_1e-16_ohm_m2": 329}, "structure": {"cell": {"a": 3.532, "b": 18.542, "c": 4.091}, "sites": [["Sr", "4c", 0, 0.1011, 0.25], ["Mg", "4c", 0, 0.2682, 0.25], ["N", "4c", 0, 0.6982, 0.25]], "relaxed_in": "r²SCAN+rVV10", "starting_structure": "a calculated one from the Alexandria database"}, "ground_state": {"method": "r²SCAN+rVV10", "program": "dft", "energy_above_hull_meV_per_atom": 22, "magnetic_order": "none"}, "notes_on_the_results": {"notes": ["The plasma frequency is 3.98 eV along c, 3.40 along a and 0.82 along b, with a root mean square of 3.06. On their own k-mesh, these sums have 0.29 states per eV and atom at the Fermi level.", "The resistivity times λ is 17.4 × 10⁻¹⁶ Ω m² along c, 22.2 along a and 329 along b, with a harmonic mean of 28.4."]}, "run_times": {"this_property": ["r²SCAN+rVV10 single point with band energies (6 atoms, 384 k-points, bands at 108 k-points): 12 s on 4 vCPUs (AMD EPYC).", "r²SCAN+rVV10 single point with band energies, 4 runs (6 atoms, 384 k-points): from 7 s (bands at 320 k-points) to 8 s (bands at 704 k-points) on 16 vCPUs (AMD EPYC), summing to 30 s.", "BoltzTraP2, band interpolation and Boltzmann transport, 3 runs (6 atoms, 2 bands): from 4 s (108 irreducible k-points) to 6 s (704 irreducible k-points) on 4 vCPUs (AMD EPYC), summing to 14 s.", "Together these used 9.7 vCPU-minutes."]}}